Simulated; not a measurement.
{"formula": "YPd14Sb", "space_group": "P4/mmm", "property": "orbital make-up of the electronic states", "method": {"name": "r²SCAN, with Löwdin's projections of the states", "program": "our DFT code", "known_error": "In our tests on 61 crystals, our DFT code and VASP agreed within 0.05 eV on a centre and 1 point on a share nine times in ten, but another choice of orbitals often changes a share by 10 to 60% of itself, and typically moves a centre by 0.1 eV, or by 0.3 for an early metal's d and 0.7 for a metal's p."}, "notes": ["Our DFT code projects the states on free atoms' orbitals, made orthogonal by Löwdin's method, and our own script averages over energy, so counts and shares are approximate.", "A shell's centre is the mean energy of the middle 80% of its filled states, over all its element's atoms, and its marks are the means around their 10% and 90% points. Its count includes its share of the bonds, so a formally empty shell has one too.", "Energies are from the Fermi level, and states are counted down to −12 eV, or −17 for Y 4d, Sb 5s and Sb 5p. A shell may have gaps between its marks, so its centre is a mean and needn't be a level. Weight in a distant band can pull a mark far out, and the centre too.", "Densities of states are of both spins, and are converged to about 5%, except beside narrow peaks and in dips. Those at the Fermi level are averaged over about 0.1 eV, so beside a steep edge they take in its tail.", "The rest of the states lies in shells that aren't named, such as most elements' outer s, or in no orbital, as between the atoms. Most metals' empty p shells aren't projected on, so their neighbours' counts and shares take in part of that weight.", "The d shell of Y is wide enough to take in part of the neighbours' states, so its weight in the filled states and at the Fermi level can be too high.", "These states are calculated without spin–orbit coupling, which would split Sb 5p."], "values": {"filled_shells": {"Y 4d": {"electrons_per_atom": 2.0, "centre_eV": -3.1, "lower_mark_eV": -5.0, "upper_mark_eV": -0.9}, "Pd 4d": {"electrons_per_atom": 9.3, "centre_eV": -2.5, "lower_mark_eV": -4.4, "upper_mark_eV": -0.6}, "Sb 5s": {"electrons_per_atom": 1.5, "centre_eV": -10.28, "lower_mark_eV": -11.1, "upper_mark_eV": -2.8}, "Sb 5p": {"electrons_per_atom": 3.1, "centre_eV": -4.78, "lower_mark_eV": -6.1, "upper_mark_eV": -1.4}}, "states_at_the_fermi_level_per_eV_per_atom": 0.99, "mean_states_per_eV_per_atom_in_ranges_from_the_fermi_level": {"−1.5 to 0 eV": 1.62, "−0.3 to 0 eV": 1.46, "0 to 0.3 eV": 0.59, "0 to 1.5 eV": 0.36}, "shares_at_the_fermi_level_percent": {"Pd 4d": 87, "Sb 5p": 3, "Y 4d": 1, "Sb 5s": 1, "the rest": 8}, "states_at_the_fermi_level_per_eV_per_atom_of_its_element": {"Y 4d": 0.2, "Pd 4d": 0.98, "Sb 5s": 0.11, "Sb 5p": 0.4}}, "structure": {"cell": {"a": 5.651, "c": 7.898}, "sites": [["Y", "1a", 0, 0, 0], ["Pd", "1b", 0, 0, 0.5], ["Pd", "1d", 0.5, 0.5, 0.5], ["Pd", "2e", 0, 0.5, 0.5], ["Pd", "2f", 0, 0.5, 0], ["Pd", "8r", 0.2524, 0.2524, 0.2547], ["Sb", "1c", 0.5, 0.5, 0]], "relaxed_in": "r²SCAN", "starting_structure": "a calculated one from the Alexandria database"}, "ground_state": {"method": "r²SCAN", "program": "our DFT code", "energy_above_hull_meV_per_atom": 27, "magnetic_order": "none"}, "notes_on_the_results": {"notes": ["Within 1.5 eV of the Fermi level the density of states, per eV and atom and averaged over about 0.1 eV, is highest (2.17) at the lower end of that range. Within 1.5 eV of the Fermi level it is lowest (0.25) at the upper end of that range."]}, "run_times": {"this_property": ["Our DFT code, r²SCAN single point with density of states (16 atoms, 245 k-points, 1,296-point k-mesh for the density of states): 47 s on 16 vCPUs (Intel Xeon)."]}}